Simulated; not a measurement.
{"formula": "CuInTe2", "space_group": "I-42d", "property": "infrared spectrum", "method": {"name": "r²SCAN+rVV10, from the harmonic vibrations at Γ and the Born charges, with the response to a field in r²SCAN", "program": "dft", "known_error": "In our tests of r²SCAN on 200 measured infrared and Raman lines of 41 crystals, half of the frequencies were within 1.6% and nine in ten within 7%, soft ones worst, but no intensity was compared with a measurement."}, "notes": ["By symmetry, the optical modes are A1 + 3B1, seen in Raman spectra alone; 3B2 + 6E, seen in both Raman and infrared spectra; and 2A2, seen in neither.", "The lines are at their harmonic, transverse frequencies. Stability away from Γ wasn't calculated. Only some are described one by one, mostly the strongest. Intensities are areas, averaged over directions and for a mole of the formula as it's written. A relative one has the largest as 100, and is null where symmetry forbids the line. Brackets give the direction of the field that is absorbed. Only the main shares of the kinetic energy are given. A line with no motion named may still stretch bonds.", "The remaining notes are on the crystal's structure and ground state.", "The ground state's two gaps alone don't show whether spin–orbit coupling has inverted the bands.", "r²SCAN+rVV10 puts Cu's and Ag's filled d levels too high, so such a compound's gap is typically 0.6 to 1.1 eV too narrow, and can close.", "With spin–orbit coupling a gap in r²SCAN+rVV10 is usually too narrow, unless the bands are inverted, so it needn't be nearer the real one than the gap without."], "caution": "Some of these results are doubtful; see the notes after them.", "structure": {"cell": {"a": 6.199, "c": 12.415}, "sites": [["Cu", "4a", 0, 0, 0], ["In", "4b", 0, 0, 0.5], ["Te", "8d", 0.2156, 0.25, 0.125]], "relaxed_in": "r²SCAN+rVV10", "starting_structure": "a measured one from the Crystallography Open Database"}, "values": {"infrared_active_lines": 9, "strongest_line_cm-1": null}, "ground_state": {"method": "r²SCAN+rVV10", "program": "dft", "energy_above_hull_meV_per_atom": 0, "magnetic_order": "none"}, "notes_on_the_results": {"notes": ["The response to a field didn't converge with the k-points. The DFT code puts the error of ε∞ at 3. So the spectrum's numbers are only as calculated, and none but the number of lines counts as a value.", "Of the other modes, the infrared spectrum allows those at 64, 137 and 175 cm⁻¹, and forbids those at 69, 129, 131, 142 and 149 cm⁻¹.", "The second strongest line, at 163 cm⁻¹, is 93% as strong as the strongest, so a small error could make them change places.", "The Born charges, as means over directions and each element's atoms, are 0.84 for Cu, 2.75 for In and −1.80 for Te.", "The highest longitudinal wave lies at 181 cm⁻¹.", "Spin–orbit coupling may invert the bands, and these values, which leave it out, could then be far off."]}, "run_times": {"this_property": ["r²SCAN+rVV10 finite-difference Γ-point phonons with their ground state (8 atoms, 144 k-points): 4.0 min on 16 vCPUs (AMD EPYC).", "r²SCAN DFPT permittivity and Born charges with their ground state (8 atoms, 144 k-points, 1,152-point k-mesh for the field's response in a reduced basis): 4.0 min on 16 vCPUs (Intel Xeon).", "r²SCAN DFPT permittivity and Born charges with their ground state (8 atoms, 800 k-points, 1,600-point k-mesh for the field's response in a reduced basis): 13 min on 32 vCPUs (AMD EPYC).", "Together these used 9.2 vCPU-hours."]}}